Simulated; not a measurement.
{"formula": "Hf2TiS6", "space_group": "C2/m", "property": "point defect", "of": {"defect": "Ti on Hf's site"}, "method": {"name": "HSE06 supercell at one k-point, with the atoms held where r²SCAN+rVV10 left them after a search in PBEsol, and corrected for its size", "program": "VASP 6.6.1, with our DFT code for the band gap and the permittivities, and pydefect 0.10.1 for the correction"}, "notes": ["Charges from +2 to −2 were calculated, in a supercell of 54 atoms whose images lie 10.7 Å apart. There, at one mean-value k-point, away from Γ, VASP relaxed 16 defect structures with PBEsol, and then, with r²SCAN+rVV10, the best at each charge that the defect held. A relaxation stops, often at its first step in the second functional, once it is predicted to gain under 4 meV more in the first or 8 meV in the second, and that gain is counted. One that runs out of steps may have up to 50 meV left. The size correction (after Kumagai and Oba) uses a static permittivity of 6 to over 200 by axis.", "Where Ti has a partly filled d or f shell, its levels are less sure, since its structures and spins come from semilocal functionals, and a hybrid too can misplace such a shell.", "An electron that might trap itself beside it wasn't sought. Only the nearest neighbours are listed, so longer bonds may be left out."], "caution": "Some of these results are doubtful; see the notes after them.", "values": {"host_band_gap_eV": 1.31, "stable_charges": [0, -1], "transition_levels": [{"charges": "0/-1", "above_valence_band_eV": 1.3, "below_conduction_band_eV": 0.01}]}, "structure": {"cell": {"a": 13.21, "b": 3.564, "c": 8.495, "beta": 105.65}, "sites": [["Hf", "4i", 0.3342, 0, 0.6719], ["Ti", "2a", 0, 0, 0], ["S", "4i", 0.0262, 0, 0.2949], ["S", "4i", 0.306, 0, 0.3623], ["S", "4i", 0.3689, 0, 0.9778]], "relaxed_in": "r²SCAN+rVV10", "starting_structure": "a calculated one from the Alexandria database"}, "ground_state": {"method": "r²SCAN+rVV10", "program": "our DFT code", "energy_above_hull_meV_per_atom": 14, "magnetic_order": "none"}, "notes_on_the_results": {"notes": ["VASP then ran HSE06 on three of the defect's structures and on the perfect cell, with the atoms held. Those are the states that were stable in r²SCAN or might become so, with any other spin that lay lowest in PBEsol but that neither of the two could hold, and the hybrid hasn't tested any other charge. The valence-band top is the perfect cell's highest level, moved by r²SCAN's step from its k-point to the true top, and the gap of 1.3 eV is HSE06's by our DFT code. These values leave out spin–orbit coupling, which hardly changes the ground state's gap.", "As the Fermi level rises through the gap, the defect's charge goes from 0 to −1. (0/−1) lies 1.30 eV above the valence-band top and 0.01 eV below the conduction-band bottom. No positive state was found to be stable in the gap (though the crossing (+2/0) lies only 0.08 eV inside the valence band).", "Counting from the valence-band top, the study from r²SCAN+rVV10's energies, in the same gap, has no level in the gap.", "At a charge of 0, it has 6 S at 2.41 to 2.49 Å, where Hf had 6 S at 2.51 to 2.56 Å. At a charge of −1, with one unpaired electron and 57% of the atoms' spin on one Ti, it has 6 S at 2.43 to 2.49 Å, where Hf had 6 S at 2.51 to 2.56 Å.", "The level (0/−1) lies so near the conduction-band bottom that the charge −1 may not be stable.", "The remaining notes are on the crystal's structure and ground state.", "At its size, the gap in r²SCAN+rVV10 is typically 20 to 40% too narrow, by our tests, and can be under half the real one."], "on_the_method": {"known_error": "This sort of defect wasn't checked systematically, but donors' levels deeper than 0.1 eV were 0.3 eV from measured ones on average, and anion vacancies' 0.5 eV."}}, "run_times": {"this_property": ["Our DFT code, r²SCAN single point, 2 runs (9 atoms): 7 s (60 k-points) and 16 s (225 k-points) on 4 vCPUs (AMD EPYC).", "Our DFT code, r²SCAN single point with band energies (9 atoms, 120 k-points, bands at 206 k-points): 10 s on 16 vCPUs (AMD EPYC).", "Our DFT code, r²SCAN single point with band energies (9 atoms, 120 k-points, bands at 52 k-points): 15 s on 4 vCPUs (AMD EPYC).", "Our DFT code, HSE06 single point with band energies (9 atoms, 96 k-points, bands at 8 k-points): 60 min on 16 vCPUs (AMD EPYC).", "Our DFT code, r²SCAN single point with band energies (9 atoms, 135 k-points, bands at 4 k-points): 9 s on 4 vCPUs (AMD EPYC).", "Our DFT code, r²SCAN DFPT Γ-point phonons, permittivity and Born charges with their ground state (9 atoms, 225 k-points, further k-points of its own for the field's response): 67 s on 16 vCPUs (AMD EPYC).", "Our DFT code, r²SCAN DFPT Γ-point phonons with their ground state (9 atoms, 960 k-points): 1.7 min on 16 vCPUs (AMD EPYC).", "pydefect, finite-size charge corrections, 22 runs: 2 to 7 s each on 4 vCPUs (Intel Xeon), summing to 66 s.", "Its runs, timed or not, include those on the perfect crystal, and the semilocal search for the defect's structures."]}}